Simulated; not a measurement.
{"formula": "Mg4Se3S", "space_group": "Pm-3m", "property": "refractive index and optical absorption", "method": {"name": "r²SCAN by independent particles, moved to HSE06's gap, without excitons, local fields, phonons or spin–orbit coupling", "program": "dft", "known_error": "In our tests on 54 crystals with direct gaps over 1.2 eV, it missed the refractive index measured below the gap by 3% on average, while Abbe numbers were about a quarter too high, and absorption near the edge was often only half the measured."}, "notes": ["The onsets share the error of HSE06's gap. In our tests on 150 semiconductors to which it gave 1 to 4 eV, HSE06 missed the measured gap by 0.3 eV on average, and was up to about 1 eV too narrow in ionic ones.", "The remaining notes are on the crystal's structure and ground state.", "The gap in r²SCAN is typically 20 to 30% too narrow, by our tests."], "caution": "Some of these results are doubtful; see the notes after them.", "structure": {"cell": {"a": 5.41}, "sites": [["Mg", "1a", 0, 0, 0], ["Mg", "3c", 0, 0.5, 0.5], ["Se", "3d", 0.5, 0, 0], ["S", "1b", 0.5, 0.5, 0.5]], "relaxed_in": "r²SCAN", "starting_structure": "a calculated one from the Alexandria database"}, "values": {"refractive_index_at_long_wavelengths": 2.37, "electronic_permittivity": 5.62, "refractive_index_at_589_nm": 2.47, "abbe_number": 19, "onset_of_direct_absorption_at_1_per_μm_eV": 3.93, "onset_above_band_gap_eV": 1.13, "onset_of_direct_absorption_at_10_per_μm_eV": 4.73, "direct_absorption_at_589_nm_per_μm": 0, "efficiency_of_an_ideal_solar_cell_0.5_μm_thick_by_direct_absorption_percent": 0.2}, "ground_state": {"method": "r²SCAN", "program": "dft", "energy_above_hull_meV_per_atom": 24, "magnetic_order": "none"}, "notes_on_the_results": {"notes": ["Every transition is moved up by 0.20 eV, which makes the least direct gap 2.80 eV, as in HSE06. That is also its band gap.", "The transition across r²SCAN's least direct gap, at Γ, is forbidden or nearly so: its Kane energy 2|p|²/m is under 0.01 eV. The first transition at that point whose mean Kane energy is 1 eV or more lies 1.10 eV higher.", "Direct absorption that is under 1 per μm, but can still matter in a thick piece, begins at the least direct gap of 2.80 eV.", "Up to 10 eV, the mean ε₂, smoothed, has peaks of 17 at 6.4 eV and 11 at 7.8 eV.", "Sunlight (AM1.5G) offers 3.1 mA/cm² above the band gap of 2.80 eV, of which a film 500 nm thick on a mirror, with no reflection at its front, absorbs 0.1. With only the radiative loss of a perfect absorber with that gap, a film's efficiency would be 0.2%.", "Spin–orbit coupling, which is left out, narrows the least direct gap by 0.12 eV, and may move the onsets by as much. The Abbe number would be lower, with the edge so near to blue light.", "The remaining notes are on the crystal's structure and ground state.", "Another structure of this formula, one from Alexandria in space group Pmn2_1, lies 16 meV per atom below the crystal."]}, "run_times": {"this_property": ["HSE06 single point (8 atoms, 54 k-points): 7 s on 16 vCPUs (AMD EPYC).", "r²SCAN single point with independent-particle optics, 2 runs (8 atoms, 5×5×5 k-mesh): 5 s (1 k-point for the optics, 16 empty bands) and 27 s (32 empty bands) on 4 vCPUs (AMD EPYC).", "Together these used 4.0 vCPU-minutes."]}}